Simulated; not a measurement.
{"formula": "K3Ce2EuO6", "space_group": "C2/m", "property": "plasma frequency and Fermi velocity", "method": {"name": "r²SCAN+U (U = 1 eV on Ce)", "program": "The DFT code and BoltzTraP2 26.3.1", "known_error": "In our tests on 28 metals, its plasma frequencies missed the measured ones by 13% in the median and were mostly too high, most of all in the magnets Fe and FeSn, at 1.7 and 2.6 times the measured."}, "notes": ["BoltzTraP2 interpolated the bands from 788 irreducible k-points. The sums over the Fermi surface are at 300 K, without spin–orbit coupling. The plasma frequency is Drude's, unscreened. All electrons are taken to have one mean free path λ, which isn't calculated. Correlations that make electrons heavier are left out.", "These figures depend on the U, and this method can leave a real Mott insulator metallic.", "These are the figures of the magnetic order that is given, and can change much with that order.", "Where Ce's 4f states lie at the Fermi level, their correlation can make the real velocity and plasma frequency far lower.", "The remaining notes are on the crystal's structure and ground state.", "r²SCAN puts Eu's filled 4f levels too high, which narrows the gap of a compound of divalent Eu or closes it, and its volume can be 5% too small. It also binds trivalent Eu too weakly, by about 0.6 eV for each Eu atom beyond its usual error, in our test against measurement.", "r²SCAN+U can choose the wrong magnetic order, or give one to a crystal that really has none."], "caution": "Some of these results are doubtful; see the notes after them.", "structure": {"cell": {"a": 6.269, "b": 10.858, "c": 6.547, "beta": 108.62}, "sites": [["K", "2a", 0, 0, 0], ["K", "4g", 0, 0.335, 0], ["Ce", "4h", 0, 0.1668, 0.5], ["Eu", "2d", 0, 0.5, 0.5], ["O", "4i", 0.223, 0, 0.6913], ["O", "8j", 0.2342, 0.3296, 0.6912]], "relaxed_in": "r²SCAN+U (U = 1 eV on Ce)", "starting_structure": "a guess, made by putting other elements into another crystal's structure, and relaxing or resizing it with learned potentials"}, "values": {"plasma_frequency_eV": 0.26, "rms_fermi_velocity_1e5_m_per_s": 0.17, "resistivity_times_mean_free_path_1e-16_ohm_m2": 155, "lowest_plasma_frequency_eV": 0.11, "highest_plasma_frequency_eV": 0.32, "resistivity_times_mean_free_path_along_best_axis_1e-16_ohm_m2": 108, "resistivity_times_mean_free_path_along_worst_axis_1e-16_ohm_m2": 432, "spin_polarisation_of_current_percent": 100}, "ground_state": {"method": "r²SCAN+U", "program": "dft", "energy_above_hull_meV_per_atom": 0, "magnetic_order": "ferromagnetic", "kind_of_order_is_decided_in_this_method": false}, "notes_on_the_results": {"notes": ["The plasma frequency is 0.32 eV along a, 0.30 along b and 0.11 normal to the ab plane, with a root mean square of 0.26.", "The resistivity times λ is 108 × 10⁻¹⁶ Ω m² along a, 128 along b and 432 normal to the ab plane, with a harmonic mean of 155.", "The mean plasma frequency is 0.26 eV for the majority spin and 0.00 eV for the minority spin, which add in squares. In these sums the two spins have 1.49 and 0.00 states per eV and atom. With one relaxation time, the current's spin polarisation is 100%, in favour of the majority spin.", "A plasma frequency under 0.2 eV may be mostly the k-mesh's noise.", "The remaining notes are on the crystal's structure and ground state.", "Its Eu has a moment of about 6 μB, which marks it as trivalent, or nearly so. The real trivalent ion has no moment in its ground state, since its orbital moment, which is left out here, cancels its spin. r²SCAN+U also puts its one empty majority-spin 4f level at or just above the Fermi level, which closes any real gap or makes it far too narrow.", "The magnetic order is undecided, since the lowest states are too close to rank with confidence.", "The ground state's Fermi level lies less than 0.1 eV below a gap of about 1.4 eV, with 1 hole between them for every 12 atoms.", "The crystal comes out as a metal with its U, which suits insulators: a U favours moments, and an order of charges or orbitals that would open a gap can be missed."]}, "run_times": {"this_property": ["r²SCAN+U single point with band energies, 5 runs (12 atoms, 8×8×8 k-mesh, spin-polarised): from 82 s (bands at 107 k-points) to 4.4 min (bands at 320 k-points) on 16 vCPUs, summing to 14 min.", "BoltzTraP2, band interpolation and Boltzmann transport, 3 runs (12 atoms, 3 bands): from 3 s (107 irreducible k-points) to 4 s (788 irreducible k-points) on 4 vCPUs (AMD EPYC), summing to 10 s.", "Together these used 3.7 vCPU-hours."]}}